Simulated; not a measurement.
{"material": "amorphous SiO₂/largely crystalline HfO₂ with an oxide layer of 75% V and 25% Zr", "family": "dipole layers between amorphous silica and largely crystalline hafnia", "design": {"dopant": "Zr", "codopant": "V", "share": 75}, "added_cations_1e14_per_cm2": {"V": 5.44, "Zr": 1.81}, "method": "Learned potentials made this structure. NEP89 quenched the two films, and PET-MAD relaxed them, and then, with every mass set to 25 u, melted the middle of the stack at 5000 K, held it at 3200 K for 4.5 ps, cooled it to 1400 K in 9 ps and then to 100 K, and relaxed it. r²SCAN at 500 eV (PAW, Γ point, dipole correction) then relaxed it for up to 12 steps, towards 0.12 eV/Å. Atoms tagged 0 stayed where the potentials put them, and those tagged 2 moved as one body. The undoped stacks' and crystalline oxides' values were calculated beforehand in the DFT code, with the same PAW files. A threshold shift is the vacuum step of a blank, which is the same stack with a layer of HfO₂, less this stack's.", "check_against_measurements": "This method missed its check: for six elements, differences between mean shifts were 0.32 V off, where 0.25 was allowed and predicting no change gives 0.44. That supports a large change's direction, and not its size. The other quantities are unchecked. No measured shift was compared for V. No measured shift was compared for Zr.", "limits": "There is no silicon channel, gate metal or fixed charge, and the layer was put at the interface by hand. The potentials have no explicit long-range electrostatics. PET-MAD's energies favour large dipoles more than r²SCAN's do, so it probably exaggerates differences between layers. The slab's free faces can set its gap. The melt's height is fixed by an assumed volume for each oxide, which the added thickness mostly repeats.", "note": "This is one small glass. Its step scatters from glass to glass by 0.6 to 1.2 V, depending on the layer, so only the mean of many is a prediction. A state's shares are as the DFT code divides it among the atoms, and another division would give other shares.", "zero_of_the_shifts": "The blank only adds HfO₂ to HfO₂, which should shift nothing, yet its vacuum step lies 0.26 ± 0.05 V from that of the stack with no layer, for an unknown cause. So the zero of these shifts is unsure by about that much, and those from the blank were mostly more negative than the measured ones. This layer's mean shift is negative from the blank and positive from the stack with no layer, so the calculation doesn't show which way it moves a threshold.", "threshold_shift_of_all_cells_V": {"mean": -0.141, "standard_error": 0.065, "cells": 125, "mean_from_the_stack_with_no_layer": 0.126}, "r2SCAN": {"vacuum_step_hafnia_less_silica_eV": -2.042, "slab_gap_eV": 2.803, "highest_filled_state_shares": {"Si": 0.02, "O": 0.94, "Hf": 0.0, "V": 0.02, "Zr": 0.01}, "lowest_empty_state_shares": {"Si": 0.0, "O": 0.27, "Hf": 0.02, "V": 0.71, "Zr": 0.0}, "threshold_shift_V": 1.191, "largest_force_left_eV_per_angstrom": 0.093, "dopants": {"V": {"effective_coordination_number": 3.72, "oxygen_bond_angstrom": 1.712, "share_of_its_oxygens_on_Si": 0.23, "share_of_its_oxygens_on_Hf": 0.36}, "Zr": {"effective_coordination_number": 5.38, "oxygen_bond_angstrom": 2.06, "share_of_its_oxygens_on_Si": 0.17, "share_of_its_oxygens_on_Hf": 0.58}}, "Si_O_Si_bridges": 43, "oxygens_on_one_Si": 10, "O_O_bonds": 0}, "structure_from_the_learned_potentials": {"cell_angstrom": [10.5, 10.5, 30.0], "elements": "Si O Si O O O O O O Si O O O O Si Si O Si O Si O O O O Si O Si Si O O Si O O Si Si Si O O O Si O Si O O O Si Si Si Si O O O O O O O O O O O Si Si O O Si O O Si O O O O O O O Hf Hf O O Hf O O O Hf O O Hf O Hf O O Hf O Hf O O Hf Hf O O Hf O O Hf O O O O Hf Hf Hf O O O O O Hf O Hf O O O O O O O O Hf Hf O O O Hf Hf Hf O O O O O O Hf Hf O O O O O V V O Zr V O O O O O V Zr O O O O O O O V V O O", "tags": "000101000011010100011110011110011111011001010010000110010001110111100011112121111121212121212111112212112121222211122122222112111221221212221222111111111111111111111111111", "positions_angstrom": [[9.522, 5.212, 6.518], [1.116, 10.161, 7.729], [8.882, 2.516, 6.512], [3.159, 9.74, 11.753], [2.77, 6.05, 5.686], [8.026, 3.178, 12.397], [8.828, 3.955, 5.735], [6.67, 3.954, 9.085], [2.35, 8.626, 5.804], [1.227, 9.735, 6.139], [10.278, 7.442, 13.367], [9.487, 5.303, 12.566], [7.623, 1.512, 6.245], [4.288, 8.411, 10.013], [9.323, 7.994, 6.458], [3.332, 4.429, 9.276], [2.025, 3.406, 5.424], [4.542, 7.228, 8.969], [2.175, 1.933, 7.474], [2.94, 9.296, 10.226], [8.361, 1.076, 10.886], [0.762, 1.764, 9.638], [2.15, 1.857, 11.848], [5.944, 7.46, 8.15], [6.15, 8.318, 6.77], [0.447, 2.632, 16.252], [9.503, 6.828, 12.073], [0.008, 8.186, 9.496], [2.912, 0.203, 9.396], [8.635, 5.38, 7.886], [1.447, 2.0, 6.017], [7.132, 9.39, 10.741], [6.051, 2.121, 10.951], [7.247, 8.703, 12.242], [9.253, 3.974, 11.751], [1.309, 2.746, 10.836], [1.71, 0.561, 5.296], [4.225, 3.12, 9.504], [5.828, 8.437, 13.013], [3.375, 7.465, 6.254], [9.518, 6.581, 5.676], [7.312, 1.824, 11.902], [7.717, 8.217, 6.351], [4.219, 5.766, 9.628], [3.365, 7.484, 7.88], [2.111, 4.739, 6.4], [10.322, 6.918, 14.919], [8.258, 4.146, 8.861], [6.875, 0.624, 7.411], [3.033, 4.495, 7.695], [9.944, 7.774, 7.964], [8.205, 9.515, 13.261], [0.08, 3.119, 11.783], [5.924, 9.937, 6.863], [8.842, 2.826, 8.11], [9.712, 9.516, 9.981], [4.935, 7.755, 5.799], [0.576, 4.932, 6.898], [10.242, 9.147, 5.77], [1.59, 8.466, 9.8], [8.282, 10.246, 9.922], [5.746, 2.681, 9.482], [5.98, 1.523, 8.403], [10.159, 7.037, 10.605], [5.617, 8.08, 14.605], [8.97, 4.4, 10.239], [7.953, 7.271, 11.981], [1.67, 0.915, 8.627], [10.326, 1.927, 6.14], [8.086, 10.448, 8.256], [2.019, 4.087, 10.19], [1.905, 9.789, 14.155], [6.718, 1.375, 18.873], [1.111, 0.139, 17.196], [1.473, 4.671, 24.699], [1.547, 10.399, 19.267], [8.478, 6.116, 23.169], [10.283, 9.263, 19.126], [10.233, 6.328, 19.165], [4.955, 10.401, 19.41], [8.567, 3.686, 20.581], [6.763, 6.464, 19.05], [6.721, 2.28, 22.693], [10.19, 2.418, 20.602], [1.466, 2.228, 24.636], [1.558, 6.412, 21.019], [3.221, 3.523, 24.275], [1.46, 4.981, 17.199], [6.723, 3.53, 24.28], [8.427, 6.384, 21.045], [4.976, 9.922, 24.696], [3.206, 2.613, 20.513], [10.22, 7.523, 22.678], [8.503, 10.32, 19.251], [5.969, 1.945, 16.3], [8.412, 1.122, 20.975], [8.406, 5.288, 19.324], [3.256, 7.852, 20.584], [6.726, 10.25, 22.882], [8.478, 9.928, 24.694], [6.729, 2.57, 20.557], [3.226, 4.994, 22.884], [3.276, 4.037, 19.074], [6.714, 7.837, 20.569], [10.222, 10.249, 22.872], [5.061, 1.163, 21.001], [3.22, 2.273, 22.688], [5.033, 3.689, 20.752], [4.976, 0.865, 23.174], [10.226, 8.777, 24.262], [1.473, 0.862, 23.161], [10.214, 2.277, 22.682], [1.452, 1.169, 20.981], [5.134, 3.795, 14.799], [9.162, 7.742, 15.666], [8.474, 2.235, 24.645], [4.976, 6.112, 23.172], [8.464, 8.892, 20.76], [3.227, 8.775, 24.266], [6.736, 7.528, 22.687], [3.229, 7.522, 22.683], [3.228, 10.246, 22.875], [4.97, 4.674, 24.704], [4.996, 6.415, 20.988], [6.673, 9.323, 19.037], [1.475, 7.48, 24.631], [4.981, 8.981, 20.871], [1.656, 5.327, 19.226], [8.412, 9.477, 15.25], [8.485, 7.484, 24.644], [6.725, 5.001, 22.89], [10.1, 5.318, 15.261], [8.474, 0.869, 23.167], [1.475, 6.108, 23.165], [4.96, 5.203, 19.262], [4.968, 2.23, 24.649], [6.72, 3.905, 18.857], [4.981, 7.481, 24.642], [8.475, 4.678, 24.7], [10.224, 4.995, 22.88], [3.295, 9.276, 18.997], [6.731, 8.778, 24.272], [10.221, 3.524, 24.271], [1.476, 9.922, 24.686], [4.368, 2.34, 12.926], [3.286, 1.248, 19.092], [1.547, 8.952, 20.799], [1.283, 7.33, 15.485], [0.083, 4.268, 16.593], [7.04, 2.637, 17.32], [7.206, 4.32, 16.379], [2.96, 0.602, 13.071], [2.449, 8.148, 14.404], [8.51, 2.121, 16.872], [6.712, 1.287, 13.338], [6.081, 6.518, 14.862], [4.879, 5.289, 17.142], [9.985, 0.423, 15.085], [10.231, 0.921, 16.644], [10.274, 7.82, 20.576], [6.52, 9.059, 15.516], [1.231, 3.691, 20.397], [3.279, 6.539, 19.052], [8.832, 10.267, 17.179], [9.541, 4.249, 17.931], [10.154, 1.313, 18.967], [4.357, 0.684, 14.696], [5.794, 5.035, 15.765], [5.294, 1.987, 14.212], [2.555, 7.348, 13.049], [4.081, 8.212, 15.088]]}, "structure_after_r2SCAN": {"cell_angstrom": [10.5, 10.5, 30.0], "elements": "Si O Si O O O O O O Si O O O O Si Si O Si O Si O O O O Si O Si Si O O Si O O Si Si Si O O O Si O Si O O O Si Si Si Si O O O O O O O O O O O Si Si O O Si O O Si O O O O O O O Hf Hf O O Hf O O O Hf O O Hf O Hf O O Hf O Hf O O Hf Hf O O Hf O O Hf O O O O Hf Hf Hf O O O O O Hf O Hf O O O O O O O O Hf Hf O O O Hf Hf Hf O O O O O O Hf Hf O O O O O V V O Zr V O O O O O V Zr O O O O O O O V V O O", "tags": "000101000011010100011110011110011111011001010010000110010001110111100011112121111121212121212111112212112121222211122122222112111221221212221222111111111111111111111111111", "positions_angstrom": [[9.522, 5.212, 6.518], [1.116, 10.161, 7.729], [8.882, 2.516, 6.512], [3.241, 9.839, 11.716], [2.77, 6.05, 5.686], [8.041, 3.255, 12.37], [8.828, 3.955, 5.735], [6.67, 3.954, 9.085], [2.35, 8.626, 5.804], [1.227, 9.735, 6.139], [10.516, 7.522, 13.231], [9.516, 5.374, 12.548], [7.623, 1.512, 6.245], [4.307, 8.42, 10.008], [9.323, 7.994, 6.458], [3.34, 4.437, 9.271], [2.025, 3.406, 5.424], [4.542, 7.228, 8.969], [2.175, 1.933, 7.474], [2.978, 9.33, 10.213], [8.434, 1.155, 10.843], [0.791, 1.76, 9.67], [2.232, 1.968, 11.86], [5.944, 7.46, 8.15], [6.15, 8.318, 6.77], [0.838, 2.854, 16.041], [9.591, 6.892, 12.043], [0.041, 8.222, 9.467], [2.94, 0.219, 9.361], [8.635, 5.38, 7.886], [1.447, 2.0, 6.017], [7.212, 9.474, 10.736], [6.09, 2.105, 10.935], [7.401, 8.861, 12.246], [9.286, 4.037, 11.74], [1.328, 2.784, 10.838], [1.71, 0.561, 5.296], [4.228, 3.124, 9.516], [5.98, 8.727, 13.039], [3.375, 7.465, 6.254], [9.518, 6.581, 5.676], [7.375, 1.876, 11.87], [7.717, 8.217, 6.351], [4.222, 5.772, 9.632], [3.365, 7.484, 7.88], [2.111, 4.739, 6.4], [10.568, 7.11, 14.806], [8.258, 4.146, 8.861], [6.875, 0.624, 7.411], [3.033, 4.495, 7.695], [9.944, 7.774, 7.964], [8.432, 9.683, 13.19], [0.104, 3.162, 11.79], [5.924, 9.937, 6.863], [8.842, 2.826, 8.11], [9.772, 9.566, 9.958], [4.935, 7.755, 5.799], [0.576, 4.932, 6.898], [10.242, 9.147, 5.77], [1.621, 8.495, 9.817], [8.35, 10.31, 9.898], [5.748, 2.682, 9.478], [5.98, 1.523, 8.403], [10.175, 7.057, 10.548], [5.864, 8.314, 14.622], [8.999, 4.421, 10.221], [8.06, 7.401, 12.052], [1.67, 0.915, 8.627], [10.326, 1.927, 6.14], [8.086, 10.448, 8.256], [2.013, 4.121, 10.171], [2.19, 9.959, 14.162], [7.217, 1.71, 18.715], [1.519, 0.414, 16.996], [1.971, 5.056, 24.522], [2.016, 10.732, 19.072], [8.976, 6.501, 22.992], [10.759, 9.576, 18.953], [10.721, 6.627, 18.98], [5.433, 10.742, 19.226], [9.06, 4.041, 20.393], [7.243, 6.802, 18.885], [7.219, 2.666, 22.516], [10.68, 2.76, 20.421], [1.964, 2.613, 24.459], [2.045, 6.77, 20.836], [3.72, 3.909, 24.098], [1.873, 5.196, 17.05], [7.221, 3.916, 24.102], [8.927, 6.746, 20.861], [5.474, 10.307, 24.519], [3.693, 2.947, 20.335], [10.718, 7.908, 22.501], [8.991, 10.654, 19.106], [6.366, 2.17, 16.194], [8.909, 1.485, 20.814], [8.885, 5.63, 19.138], [3.737, 8.21, 20.399], [7.224, 10.635, 22.705], [8.977, 10.313, 24.516], [7.221, 2.926, 20.378], [3.724, 5.38, 22.707], [3.771, 4.377, 18.924], [7.199, 8.193, 20.391], [10.721, 10.635, 22.695], [5.542, 1.527, 20.815], [3.719, 2.658, 22.511], [5.534, 4.052, 20.595], [5.474, 1.25, 22.996], [10.724, 9.162, 24.085], [1.972, 1.247, 22.984], [10.713, 2.662, 22.505], [1.937, 1.525, 20.8], [5.339, 3.988, 14.742], [9.373, 7.914, 15.525], [8.972, 2.62, 24.468], [5.474, 6.498, 22.995], [8.952, 9.247, 20.606], [3.726, 9.161, 24.089], [7.234, 7.914, 22.51], [3.728, 7.907, 22.506], [3.726, 10.631, 22.698], [5.468, 5.059, 24.527], [5.486, 6.787, 20.822], [7.156, 9.66, 18.88], [1.974, 7.865, 24.454], [5.456, 9.345, 20.697], [2.154, 5.661, 19.037], [8.695, 9.694, 15.167], [8.984, 7.87, 24.467], [7.223, 5.386, 22.713], [10.441, 5.499, 15.114], [8.972, 1.254, 22.99], [1.973, 6.493, 22.988], [5.451, 5.545, 19.112], [5.467, 2.616, 24.472], [7.191, 4.231, 18.661], [5.479, 7.866, 24.465], [8.973, 5.064, 24.523], [10.723, 5.38, 22.702], [3.771, 9.617, 18.811], [7.229, 9.163, 24.095], [10.72, 3.91, 24.094], [1.975, 10.307, 24.509], [4.528, 2.505, 12.889], [3.758, 1.593, 18.912], [2.027, 9.312, 20.615], [1.472, 7.586, 15.461], [0.493, 4.486, 16.426], [7.476, 2.922, 17.13], [7.559, 4.532, 16.118], [3.186, 0.749, 12.999], [2.738, 8.344, 14.471], [8.936, 2.363, 16.678], [6.808, 1.336, 13.32], [6.358, 6.745, 14.713], [5.296, 5.576, 17.011], [10.3, 0.624, 14.903], [10.616, 1.165, 16.438], [10.758, 8.14, 20.389], [6.814, 9.269, 15.51], [1.706, 4.039, 20.203], [3.767, 6.882, 18.877], [9.238, 10.511, 17.042], [9.911, 4.528, 17.723], [10.626, 1.631, 18.794], [4.482, 0.937, 14.761], [6.106, 5.251, 15.596], [5.452, 2.169, 14.199], [2.872, 7.533, 13.124], [4.358, 8.418, 15.196]]}, "run_times": ["melt and quench of 2 cells with the learned potential PET-MAD, 64 runs (171 atoms): 2,370 to 6,006 s each on 4 vCPUs (AMD EPYC, Intel Xeon).", "r²SCAN relaxation, 128 runs (171 atoms): 114 to 1,258 s each on 16 vCPUs (AMD EPYC, Intel Xeon).", "HSE06 single point, 3 runs (171 atoms): 1,173 to 1,382 s each on 16 vCPUs (Intel Xeon)."]}